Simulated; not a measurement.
{"formula": "Rb5Li6B11O22", "space_group": "C2", "property": "the gap in a hybrid that is tuned to an exact condition in this crystal", "method": {"name": "an optimally tuned hybrid, starting from the crystal as relaxed in r²SCAN", "program": "Our DFT code; Quantum ESPRESSO 7.5 and the patched development version 8.0dev_s227 for the tuning; Wannier90 4.0.3", "run_in": "an optimally tuned hybrid with spin–orbit coupling", "in_general": "It is a PBE-based variant of Wing et al.'s hybrid (arXiv:2012.03278). Exact exchange has a share 1/ε∞ at long range. At short range it is tuned until removing an electron from a valence Wannier function costs its level's depth. Elements beyond Ni bring spin–orbit coupling. On 16 simple solids' measured cells, ours missed measured gaps by 0.13 eV on average, 0.4 at worst, allowing for omitted zero-point motion. Quantum ESPRESSO gives the energies, Wannier90 the function, pydefect the images' term and our DFT code the bands. Our own scripts find the share and the function's level and spread, and take spin–orbit coupling and off-mesh edges from a simpler hybrid.", "caveats": ["With r²SCAN's permittivity in place of a hybrid's, this version's gaps lay 0.1 eV under the published method's on average in 16 solids, and 0.3 eV under at most."]}, "notes": ["The crystal as relaxed in r²SCAN was calculated, with no atom moved, in a hybrid based on PBE whose share of exact exchange changes smoothly with the distance between electrons, from one value to another, and is half-way at 1.3 Å. That distance, set by a range parameter of 0.2 per bohr, is held fixed. Quantum ESPRESSO and Wannier90 tuned the share, and our DFT code gave the bands.", "This is the gap of a rigid lattice. Zero-point motion narrows MgO's by 0.5 eV and LiF's by 1.2 (Miglio et al., arXiv:2011.12765; Engel et al., arXiv:2205.04265)."], "values": {"band_gap_by_the_optimally_tuned_hybrid_in_eV": 8.32, "excess_of_the_least_direct_gap_over_the_band_gap_by_the_optimally_tuned_hybrid_in_eV": 0.16, "tuned_share_of_exact_exchange_at_short_range_in_%": 38.3, "spread_of_the_Wannier_function_that_it's_tuned_on_in_Å²": 0.94}, "structure": {"cell": {"a": 11.636, "b": 7.111, "c": 13.756, "beta": 106.98}, "sites": [["Rb", "2a", 0, 0, 0], ["Rb", "4c", 0.1795, 0.145, 0.7873], ["Rb", "4c", 0.2019, 0.3383, 0.4112], ["Li", "4c", 0.0805, 0.5249, 0.5946], ["Li", "4c", 0.2084, 0.3115, 0.046], ["Li", "4c", 0.2254, 0.6758, 0.7678], ["B", "2b", 0, 0.1488, 0.5], ["B", "4c", 0.0053, 0.8547, 0.4093], ["B", "4c", 0.0127, 0.7161, 0.7654], ["B", "4c", 0.0485, 0.4173, 0.164], ["B", "4c", 0.1457, 0.5602, 0.9257], ["B", "4c", 0.1572, 0.9091, 0.3162], ["O", "2b", 0, 0.3376, 0.5], ["O", "2b", 0, 0.7477, 0.5], ["O", "4c", 0.0462, 0.0453, 0.5892], ["O", "4c", 0.0517, 0.5333, 0.2454], ["O", "4c", 0.0629, 0.4119, 0.9144], ["O", "4c", 0.0633, 0.75, 0.6813], ["O", "4c", 0.07, 0.8637, 0.2253], ["O", "4c", 0.1181, 0.7105, 0.8587], ["O", "4c", 0.1305, 0.8771, 0.4067], ["O", "4c", 0.1408, 0.3125, 0.1587], ["O", "4c", 0.2362, 0.4805, 0.6831], ["O", "4c", 0.2504, 0.0558, 0.0012]], "relaxed_in": "r²SCAN", "starting_structure": "a measured one from the Crystallography Open Database"}, "notes_on_the_results": {"notes": ["At long range the share is 42.1%, the inverse of the electronic permittivity, which by perturbation theory in r²SCAN is 2.37, the mean of the principal values 2.33, 2.36 and 2.43.", "The share at short range was tuned on a Wannier function of the topmost isolated valence bands (81 per formula unit). Of the functions nearest to O, which make up 100% of the levels near the valence top, it had the highest mean level in a first trial. Its centre is at O, and its spread is 0.94 Å².", "In exact theory, taking an electron out of the highest filled level costs just that level's depth. A solid's bands are too spread out to show whether a hybrid obeys this, so it is asked of the function. In a cell of 132 atoms, with 0.73 eV added for the hole's periodic images, taking the electron out cost 0.06 eV more than the depth at a share of 37%, and 0.11 eV less than the depth at a share of 41%. A straight line through those gives the tuned share, 38.3%. An error of a tenth in the images' term would move that by 1.7 points.", "Band gap in the tuned hybrid, with spin–orbit coupling: 8.32 eV, indirect, from a point near k = (0, 0.67, 0) to Γ. The least direct gap is 8.48 eV, at Γ. Without the coupling the band gap is the same. The change that the coupling makes was found on a coarser k-mesh. Here k is in the reciprocal axes of the conventional cell."]}, "run_times": {"this_calculation": ["Our DFT code, r²SCAN DFPT permittivity and Born charges with their ground state (44 atoms, 24 k-points, further k-points of its own for the field's response): 18 s on 16 vCPUs (AMD EPYC).", "pydefect, image-charge correction: 2 s on 4 vCPUs (AMD EPYC).", "Our DFT code, PBE-based global hybrid single point with band energies, 2 runs (44 atoms): 2.5 min (9 k-points, bands at 5 k-points) and 14 min (15 k-points, bands at 6 k-points) on 16 vCPUs.", "Our DFT code, range-separated hybrid single point, 2 runs (44 atoms): 1.8 min (9 k-points) and 3.9 min (15 k-points) on 16 vCPUs (AMD EPYC).", "Our DFT code, r²SCAN+SOC single point with band energies (44 atoms, 15 k-points, with a search for the band edges over many further k-points): 49 s on 16 vCPUs (AMD EPYC).", "Our DFT code, PBE-based global hybrid+SOC single point (44 atoms, 9 k-points): 3.8 min on 32 vCPUs (AMD EPYC)."]}}